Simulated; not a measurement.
{"formula": "NaNiUS3", "space_group": "Cmcm", "property": "band gap", "method": {"name": "HSE06, without phonons or spin–orbit coupling", "program": "dft", "known_error": "We have no test on such magnets, and in our tests on four magnetic dioxides of actinides HSE06 missed the measured gap by 0.3 eV on average."}, "notes": ["HSE06 can open a false gap in a magnetic chalcogenide, pnictide or intermetallic compound of V, Cr, Fe, Co or Ni that is really a metal, or make a real gap far too wide: in one of our tests three times the measured one.", "HSE06 with spin–orbit coupling isn't set up here for magnets.", "Spin–orbit coupling, which is left out, splits a partly filled f shell, and may change this gap markedly.", "Coordinates of k are in the reciprocal axes of the conventional cell.", "The remaining notes are on the crystal's structure and ground state.", "A partly filled 5f shell has several states in r²SCAN, and a calculation can end in one that is up to 0.1 eV per atom above the lowest, with another gap and another ranking of the magnetic orders.", "The ground state's moments on uranium are the spins alone, without the orbital moments that spin–orbit coupling brings. The real moments on uranium, and their order, may be quite different, or they may vanish.", "r²SCAN puts the filled 5f levels of uranium too high and the empty ones too low, which can close a gap, and then makes its magnetic order unreliable.", "Without a U, r²SCAN can turn an insulating sulfide or selenide with moments into a metal, as r²SCAN did GaV₄S₈ in our tests, though most such metals had no gap in HSE06 either.", "r²SCAN can give a metal moments that are too large, or that the real one lacks, and can choose the wrong order."], "caution": "The crystal's structure or ground state is in some doubt; see the notes after the results.", "structure": {"cell": {"a": 3.852, "b": 12.714, "c": 10.196}, "sites": [["Na", "4c", 0, 0.2505, 0.25], ["Ni", "4c", 0, 0.5247, 0.25], ["U", "4a", 0, 0, 0], ["S", "4c", 0, 0.9289, 0.25], ["S", "8f", 0, 0.3666, 0.5757]], "relaxed_in": "r²SCAN", "starting_structure": "a calculated one from the Open Quantum Materials Database"}, "values": {"band_gap_eV": 1.54, "gap_type": "direct", "valence_top_at": "zone-boundary point k = (0, 1, 0)", "conduction_bottom_at": "zone-boundary point k = (0, 1, 0)", "least_direct_gap_eV": 1.54, "band_gap_with_spin_orbit_eV": null}, "ground_state": {"method": "r²SCAN", "program": "dft", "energy_above_hull_meV_per_atom": 10, "band_gap_eV": 0.0, "band_gap_with_spin_orbit_eV": 0.0, "magnetic_order": "ferrimagnetic", "kind_of_order_is_decided_in_this_method": false}, "notes_on_the_results": {"notes": ["Both edges belong to the majority spin.", "The valence bands are as high at Γ, to within 0.01 eV.", "The structure was relaxed as a metal's, since r²SCAN leaves it no gap.", "The remaining notes are on the crystal's structure and ground state.", "The magnetic order is undecided, since the lowest states are too close to rank with confidence."]}, "run_times": {"this_property": ["HSE06 single point with band energies (12 atoms, 96 k-points, bands at 7 k-points, spin-polarised): 29 min on 16 vCPUs (Intel Xeon).", "HSE06 single point with band energies (12 atoms, 96 k-points, bands at 7 k-points, spin-polarised): 4.4 min on 32 vCPUs (Intel Xeon).", "PBEsol+U single point, with its SCF unconverged (12 atoms, 12 k-points, spin-polarised): 51 s on 4 vCPUs (Intel Xeon).", "PBEsol+U single point, 2 runs (12 atoms, 12 k-points, spin-polarised): 22 s to 3.2 min each on 4 vCPUs (Intel Xeon).", "PBEsol+U search for the lowest filling of the orbitals (12 atoms, 12 k-points, spin-polarised, light settings): 47 s on 4 vCPUs (Intel Xeon).", "Together these used 10 vCPU-hours."]}}